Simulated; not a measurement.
{"formula": "C10H16CoN2O4S4", "space_group": "P2_1/c", "property": "refractive index and optical absorption", "method": {"name": "r²SCAN+rVV10 by independent particles, moved to HSE06's gap, without excitons, local fields, phonons or spin–orbit coupling", "program": "dft", "known_error": "We have no test on magnets, and in our tests on 54 other crystals with direct gaps over 1.2 eV, it missed the refractive index measured below the gap by 3% on average."}, "notes": ["The onsets share the error of HSE06's gap. In our tests on 44 magnetic insulators of 3d metals, HSE06 missed the measured gap, mostly an edge of absorption, by 0.7 eV on average, and was usually too wide.", "Coordinates of k are in the reciprocal axes of the conventional cell.", "The remaining notes are on the crystal's structure and ground state.", "Without a U, the gap in r²SCAN+rVV10 of a compound with moments on an open d shell can be several times too narrow.", "r²SCAN+rVV10 can choose the wrong magnetic order, or give one to a crystal that really has none."], "caution": "Some of these results are doubtful; see the notes after them.", "values": {"refractive_index_at_long_wavelengths": 1.76, "electronic_permittivity": 3.09, "refractive_index_at_589_nm": 1.79, "refractive_index_at_589_nm_by_polarisation": {"at 36° from c": 1.58, "at 44° from a": 1.88, "along b": 1.9}, "birefringence_at_long_wavelengths": 0.294, "birefringence_at_589_nm": 0.32, "abbe_number": 32, "onset_of_direct_absorption_at_1_per_μm_eV": 4.35, "onset_above_band_gap_eV": 0.6, "onset_of_direct_absorption_at_10_per_μm_eV": 5.14, "direct_absorption_at_589_nm_per_μm": 0, "efficiency_of_an_ideal_solar_cell_0.5_μm_thick_by_direct_absorption_percent": 0.0}, "structure": {"cell": {"a": 4.975, "b": 18.703, "c": 8.364, "beta": 98.37}, "sites": [["N", "4e", 0.2636, 0.1097, 0.2057], ["H", "4e", 0.0552, 0.1091, 0.7229], ["H", "4e", 0.1848, 0.0449, 0.597], ["H", "4e", 0.1953, 0.5785, 0.1714], ["H", "4e", 0.1876, 0.644, 0.0173], ["H", "4e", 0.4053, 0.111, 0.6995], ["H", "4e", 0.4406, 0.0008, 0.8382], ["H", "4e", 0.3909, 0.5663, 0.0139], ["H", "4e", 0.5241, 0.242, 0.8816], ["Co", "2a", 0, 0, 0], ["C", "4e", 0.0687, 0.1504, 0.1211], ["C", "4e", 0.2306, 0.0763, 0.7081], ["C", "4e", 0.3169, 0.6063, 0.0921], ["C", "4e", 0.4066, 0.217, 0.3122], ["C", "4e", 0.4568, 0.1458, 0.3125], ["O", "4e", 0.2818, 0.0318, 0.8467], ["O", "4e", 0.2658, 0.0383, 0.1915], ["S", "4e", 0.1202, 0.2382, 0.1788], ["S", "4e", 0.1914, 0.6185, 0.5124]], "relaxed_in": "r²SCAN+rVV10", "starting_structure": "a measured one from the Crystallography Open Database"}, "ground_state": {"method": "r²SCAN+rVV10", "program": "dft", "energy_above_hull_meV_per_atom": 297, "magnetic_order": "ferromagnetic", "kind_of_order_is_decided_in_this_method": false}, "notes_on_the_results": {"notes": ["Every transition is moved up by 2.20 eV, which makes the least direct gap 3.85 eV, as in HSE06. The band gap in HSE06 is 3.75 eV, and without phonons nothing is absorbed between the two.", "The transition across r²SCAN+rVV10's least direct gap, at the zone-boundary point k = (0.5, 0, 0), is forbidden or nearly so: its Kane energy 2|p|²/m is under 0.01 eV. The first transition at that point whose mean Kane energy is 1 eV or more lies 1.63 eV higher.", "Direct absorption that is under 1 per μm, but can still matter in a thick piece, begins at the least direct gap of 3.85 eV.", "Some polarisation reaches 1 per μm at 4.34 eV, and each has done so by 4.93 eV. But they don't all reach it at once until 5.19 eV.", "Up to 11 eV, the mean ε₂, smoothed by 0.1 eV, has 6 peaks, of which the lowest in energy and the most prominent are 0.44 at 4.5 eV, 3.8 at 5.7 eV, 3.5 at 6.9 eV and 1.9 at 8.1 eV.", "The shift exceeds the gap that it corrects, so the strength of the absorption near the edge is uncertain. Where that absorption is strong, the index is uncertain too, even at long wavelengths. In a magnet one shift for all transitions is crude, and those within an ion's own shell, which colour many such crystals, are missing.", "The remaining notes are on the crystal's structure and ground state.", "Its volume ends 6% smaller than in the measured structure from which it began. The calculation leaves out thermal and zero-point expansion.", "The magnetic order is undecided, since the lowest states are too close to rank with confidence.", "The gap depends on the order: in r²SCAN+rVV10 and on the same k-points, another state, with opposed spins and no net moment, has a gap that is 0.06 eV wider."]}, "run_times": {"this_property": ["HSE06 single point with band energies (74 atoms, 10 k-points, bands at 8 k-points, spin-polarised): 2.1 min on 32 vCPUs (Intel Xeon).", "r²SCAN+rVV10 single point with independent-particle optics (74 atoms, 48 k-points, 24-point k-mesh for the optics, 327 bands, k·p interpolation between the k-points, spin-polarised): 9.5 min on 16 vCPUs (Intel Xeon).", "r²SCAN+rVV10 single point with independent-particle optics (74 atoms, 48 k-points, 1 k-point for the optics, 107 empty bands, spin-polarised): 4.5 min on 16 vCPUs (Intel Xeon).", "Together these used 4.9 vCPU-hours."]}}